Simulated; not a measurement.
{"formula": "Au2Ga2SeS3", "space_group": "C2", "property": "lattice thermal conductivity", "of": {"temperature_K": 300}, "method": {"name": "harmonic phonons by finite displacements in r²SCAN", "program": "Our DFT code for the forces and phonopy 4.13 for the interpolation, with our own scripts for the force constants and sums", "known_error": "In our tests of r²SCAN, 11 of 136 crystals with a measured structure had an imaginary mode, and in 7 crystals whose lowest mode was at 20i to 73i cm⁻¹, VASP's lay within 9 cm⁻¹ of it."}, "notes": ["The values leave out spin–orbit coupling.", "The remaining notes are on the crystal's structure and ground state.", "The gap in r²SCAN is typically 20 to 30% too narrow, by our tests."], "caution": "The crystal's structure or ground state is in some doubt; see the notes after the results.", "structure": {"cell": {"a": 11.55, "b": 5.893, "c": 5.973, "beta": 118.02}, "sites": [["Au", "4c", 0.1381, 0, 0.9111], ["Ga", "4c", 0.1252, 0.6485, 0.3645], ["Se", "2a", 0, 0.4197, 0], ["S", "2b", 0, 0.8687, 0.5], ["S", "4c", 0.2265, 0.3803, 0.6779]], "relaxed_in": "r²SCAN", "starting_structure": "a calculated one from the Open Quantum Materials Database"}, "values": {"conductivity_W_per_m_K": null}, "ground_state": {"method": "r²SCAN", "program": "our DFT code", "energy_above_hull_meV_per_atom": 100, "magnetic_order": "none"}, "notes_on_the_results": {"notes": ["No conductivity was calculated, since the Boltzmann equation needs every phonon to be real.", "There are imaginary modes at 3 of the 6 wavevectors that were calculated. The lowest calculated mode is 12i cm⁻¹ at Γ. It has 92% of its kinetic energy on Au, and moves the atoms mostly along b. Au moves furthest. So the crystal would probably distort at 0 K, unless zero-point motion prevents it. Heat can make such a structure stable, which harmonic phonons can't show.", "The remaining notes are on the crystal's structure and ground state.", "The crystal's relaxation moved far from the starting structure."]}, "run_times": {"this_property": ["Our DFT code, r²SCAN single point, 27 runs (8 atoms, 128 k-points): 26 to 49 s each on 4 vCPUs (Intel Xeon), summing to 16 min.", "Our DFT code, r²SCAN single point, 87 runs (16 atoms, 64 k-points): 9 to 48 s each on 16 vCPUs, summing to 28 min.", "Our DFT code, r²SCAN DFPT permittivity and Born charges with their ground state (8 atoms, 96 k-points, 216-point k-mesh for the density and further k-points of its own for the field's response): 94 s on 16 vCPUs (Intel Xeon).", "phonopy, phonon spectrum and thermal properties from given force constants (8 atoms): 3 s on 4 vCPUs (AMD EPYC).", "phonopy, phonon density of states from given force constants (8 atoms): 2 s on 4 vCPUs (AMD EPYC).", "Together these used 8.9 vCPU-hours."]}}